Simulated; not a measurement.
{"formula": "C10H9ClN2O4", "space_group": "Pc", "property": "relaxed structure and formation energy", "method": {"name": "r²SCAN+rVV10", "program": "dft", "known_error": "On molecular and organic crystals with hydrogen in our tests, none with a Hubbard U, it put 14 formation energies 0.1 eV per atom below their measured enthalpies, and made volumes 5% too small, on average. Its competing phases and elements may have used any of our builds. Put on one zero, their energies agreed within 0.13 meV per atom in nine of ten, but about one magnetic run in fifty ended in another state."}, "notes": ["A learned potential took the relaxation's first steps, and DFT finished it. No distortion of lower symmetry was looked for, except any that an order of spins or orbitals brings, so the crystal may be unstable against one.", "The hull is built from a list of measured and predicted phases of these elements, in the same method. Most of those were relaxed by a learned potential and then loosely by DFT, which in a few left the potential's cell as it was.", "The formation energy leaves out zero-point energy, which matters with so much hydrogen, and in our tests those of compounds rich in N–H bonds lay 0.06 to 0.19 eV per atom below their measured enthalpies.", "The cohesive energy is relative to free atoms, and not to free molecules.", "An organic compound can lie far above the hull and still keep, since its bonds change only over high barriers.", "The groups are judged by their atoms' distances, and leave out bonds to metals.", "A label such as C1 counts that element's sites, in the structure's order.", "The formation energy is relative to graphite, H₂ molecules, O₂ molecules, N₂ molecules and Cl₂ molecules.", "Our list of phases has no other structure of this formula, so none was compared.", "In a crystal of molecules, the gap in r²SCAN+rVV10 was typically 35 to 45% narrower than by G₀W₀ in our tests."], "structure": {"cell": {"a": 5.899, "b": 12.714, "c": 6.921, "beta": 101.03}, "sites": [["C", "2a", 0, 0.0286, 0], ["C", "2a", 0.051, 0.388, 0.5083], ["C", "2a", 0.1692, 0.0982, 0.9642], ["C", "2a", 0.2065, 0.4465, 0.4278], ["C", "2a", 0.218, 0.1141, 0.4515], ["C", "2a", 0.2286, 0.2291, 0.4393], ["C", "2a", 0.3764, 0.394, 0.351], ["C", "2a", 0.373, 0.0573, 0.9242], ["C", "2a", 0.3872, 0.2851, 0.356], ["C", "2a", 0.4009, 0.0509, 0.4207], ["H", "2a", 0.141, 0.1822, 0.9688], ["H", "2a", 0.1943, 0.4687, 0.9253], ["H", "2a", 0.5003, 0.4385, 0.2867], ["H", "2a", 0.5074, 0.1092, 0.8939], ["H", "2a", 0.5162, 0.2444, 0.2926], ["H", "2a", 0.5609, 0.0852, 0.3955], ["H", "2a", 0.8419, 0.0585, 0.0377], ["H", "2a", 0.9145, 0.4216, 0.5729], ["H", "2a", 0.9525, 0.2407, 0.575], ["O", "2a", 0.4336, 0.3178, 0.8888], ["O", "2a", 0.7296, 0.2387, 0.7515], ["O", "2a", 0.7697, 0.4151, 0.8648], ["O", "2a", 0.7916, 0.2747, 0.0931], ["N", "2a", 0.0208, 0.0753, 0.4918], ["N", "2a", 0.0672, 0.2831, 0.512], ["Cl", "2a", 0.6808, 0.3121, 0.9003]], "relaxed_in": "r²SCAN+rVV10", "before_relaxation": {"source": "a measured one from the Crystallography Open Database", "space_group": "Pc", "cell": {"a": 5.958, "b": 12.854, "c": 7.06, "beta": 100.26}, "sites": [["C", "2a", 0, 0.0242, 0], ["C", "2a", 0.0499, 0.3899, 0.5148], ["C", "2a", 0.1688, 0.0928, 0.965], ["C", "2a", 0.2022, 0.4477, 0.4361], ["C", "2a", 0.2156, 0.1176, 0.453], ["C", "2a", 0.2249, 0.2326, 0.4429], ["C", "2a", 0.3699, 0.3966, 0.3578], ["C", "2a", 0.3707, 0.0522, 0.9252], ["C", "2a", 0.3819, 0.2886, 0.3616], ["C", "2a", 0.3965, 0.0555, 0.4216], ["H", "2a", 0.146, 0.1659, 0.9684], ["H", "2a", 0.1936, 0.4785, 0.9348], ["H", "2a", 0.4766, 0.4356, 0.3016], ["H", "2a", 0.4894, 0.0969, 0.9009], ["H", "2a", 0.4969, 0.2536, 0.3088], ["H", "2a", 0.5345, 0.0857, 0.3982], ["H", "2a", 0.8635, 0.0525, 0.0306], ["H", "2a", 0.9339, 0.4233, 0.5689], ["H", "2a", 0.9642, 0.2493, 0.5666], ["O", "2a", 0.436, 0.317, 0.8936], ["O", "2a", 0.7304, 0.241, 0.7579], ["O", "2a", 0.7645, 0.414, 0.8706], ["O", "2a", 0.7831, 0.2738, 0.0896], ["N", "2a", 0.0192, 0.0795, 0.4928], ["N", "2a", 0.0646, 0.2851, 0.5157], ["Cl", "2a", 0.6781, 0.3123, 0.9036]]}}, "values": {"formation_energy_eV_per_atom": -0.071, "energy_above_hull_meV_per_atom": 543, "cohesive_energy_eV_per_atom": 4.7, "band_gap_eV": 3.04, "gap_is_direct": false, "least_direct_gap_eV": 3.05, "density_g_per_cm3": 1.67, "volume_Å3_per_atom": 9.8, "magnetic_order": "none", "covalent_groups_of_non_metals_per_formula_unit": {"C10H9N2": 1, "ClO4": 1}, "dimensions_of_bonding": 0, "is_polar": true, "nearest_neighbours_Å": {"H–N": 1.03, "C–H": 1.08, "C–N": 1.33, "O–Cl": 1.45}, "neighbours": {"C1 and C2": "1 H at 1.08 Å, 1 N at 1.33 to 1.34 Å and 1 C at 1.38 to 1.39 Å (N–C–C 120 to 123°)", "C3, C4, C7, C8, C9 and C10": "1 H at 1.08 Å and 2 C at 1.38 to 1.39 Å (C–C–C 118 to 120°)", "C5 and C6": "1 N at 1.34 to 1.35 Å and 2 C at 1.39 to 1.47 Å", "H1, H2, H3, H4, H5, H6, H7 and H8": "1 C at 1.08 Å", "H9": "1 N at 1.03 Å, facing 1 O at 1.96 Å (N–H···O 148°)", "O1, O2, O3 and O4": "1 Cl at 1.45 to 1.46 Å", "N1": "2 C at 1.33 and 1.34 Å (118° apart)", "N2": "1 H at 1.03 Å and 2 C at 1.34 and 1.35 Å (C–N–C 124°)", "Cl": "4 O (3 at 1.45 and 1 at 1.46 Å)"}, "lowest_mixture_of_other_formulas": [{"formula": "NH4HCO3", "space_group": "Pccn", "share_of_atoms": 0.385, "formation_energy_eV_per_atom": -0.965, "structure_is_from": "the Materials Project"}, {"formula": "C", "share_of_atoms": 0.327}, {"formula": "NH4Cl", "space_group": "P-43m", "share_of_atoms": 0.231, "formation_energy_eV_per_atom": -0.706, "structure_is_from": "the Materials Project"}, {"formula": "CO2", "space_group": "Pa-3", "share_of_atoms": 0.058, "formation_energy_eV_per_atom": -1.384, "structure_is_from": "the Materials Project"}], "energy_above_that_mixture_meV_per_atom": 543}, "measured": ["Measured at 120 K: a = 5.958 Å, b = 12.854 Å, c = 7.060 Å and β = 100.26° (Kavitha et al., Acta Crystallographica C, 2005; COD 2015057). The relaxed volume is 4.2% smaller. In the measured cell, the relaxed fractional coordinates put every atom but H within 0.08 Å of its measured place, and every H within 0.22 Å. A measured place of H is often rough, above all where it was found with X-rays, which hardly see H and put it too near the atom that it is bonded to."], "notes_on_the_results": {"notes": ["The strongest bonds, judged by their lengths, form separate C₁₀H₉N₂ and ClO₄ groups, and the shortest contact between those is H–O at 1.96 Å. Between atoms other than H it is O–N at 2.88 Å.", "No moments survive from a start with parallel spins.", "The band gap is indirect, from the zone-boundary point k = (0, 0.5, 0) to a point near k = (0.05, 0.5, −0.28). At their nearest, the two edges' k-points lie 0.26 Å⁻¹ apart. The least direct gap lies at the zone-boundary point k = (0, 0.5, 0). Here k is in the reciprocal axes of the conventional cell."]}, "run_times": {"relaxation_and_ground_state": ["The learned potential PET-MAD, first guess at the structure, which DFT may not use (52 atoms): 35 s on 4 vCPUs (AMD EPYC).", "r²SCAN+rVV10 single point (52 atoms, 18 k-points, spin-polarised): 20 s on 16 vCPUs (Intel Xeon).", "r²SCAN+rVV10 relaxation, 2 runs (52 atoms): 14 s (80 k-points, 2 steps) and 87 s (18 k-points, 12 steps) on 16 vCPUs.", "r²SCAN+rVV10 single point with band energies, 3 runs (52 atoms, 24 k-points): from 13 s (bands at 30 k-points) to 39 s (bands at 79 k-points) on 16 vCPUs, summing to 68 s.", "Together these used 53 vCPU-minutes."]}}